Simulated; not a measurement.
{"formula": "LiC5H3O4N2·H2O", "space_group": "P1", "property": "band gap", "method": {"name": "HSE06, without phonons or spin–orbit coupling, but for the values that name the coupling", "program": "dft"}, "notes": ["HSE06's band edges were sought on its k-mesh, at points where the ground state's bands lie at or near their edges, and where its own levels pointed to a narrower gap. So a place that symmetry doesn't fix is usually taken from those bands, and is only rough.", "Coordinates of k are in the reciprocal axes of the conventional cell."], "structure": {"cell": {"a": 4.912, "b": 5.221, "c": 6.661, "alpha": 88.79, "beta": 78.18, "gamma": 78.93}, "sites": [["Li", "1a", 0.0007, 0.0003, 0.0029], ["C", "1a", 0.3885, 0.2966, 0.741], ["C", "1a", 0.6463, 0.2141, 0.387], ["C", "1a", 0.7614, 0.5241, 0.6031], ["C", "1a", 0.8115, 0.4026, 0.4173], ["C", "1a", 0.9214, 0.7272, 0.6542], ["O", "1a", 0.1267, 0.7713, 0.5199], ["O", "1a", 0.1964, 0.2592, 0.8818], ["O", "1a", 0.3054, 0.7877, 0.1178], ["O", "1a", 0.6753, 0.0913, 0.2235], ["O", "1a", 0.8339, 0.8317, 0.8277], ["N", "1a", 0.4446, 0.1701, 0.5542], ["N", "1a", 0.5569, 0.4699, 0.7596], ["H", "1a", 0.232, 0.7457, 0.2608], ["H", "1a", 0.3216, 0.0331, 0.5415], ["H", "1a", 0.4466, 0.8915, 0.1306], ["H", "1a", 0.5104, 0.5739, 0.8962], ["H", "1a", 0.9727, 0.4434, 0.2906]], "relaxed_in": "r²SCAN+rVV10", "starting_structure": "a measured one from the Crystallography Open Database"}, "values": {"band_gap_eV": 4.12, "gap_type": "indirect", "valence_top_at": "near k = (0.3, 0.53, −0.2)", "conduction_bottom_at": "zone-boundary point k = (0, 0.5, 0)", "least_direct_gap_eV": 4.16, "least_direct_gap_at": "zone-boundary point k = (0, 0.5, 0)", "band_gap_with_spin_orbit_eV": 4.12}, "ground_state": {"method": "r²SCAN+rVV10", "program": "dft", "energy_above_hull_meV_per_atom": 84, "band_gap_eV": 3.24, "magnetic_order": "none"}, "notes_on_the_results": {"notes": ["Spin–orbit coupling doesn't change the gap in r²SCAN on this structure, and so is taken not to change HSE06's."], "on_the_method": {"known_error": "In our tests on crystals other than halides to which it gave 4 to 6 eV, HSE06 missed 14 measured band gaps by 0.4 eV on average, nearly always too narrow, and 28 edges of absorption by as much, either way."}}, "run_times": {"this_property": ["HSE06 single point with band energies (18 atoms, 36 k-points, bands at 5 k-points): 26 s on 16 vCPUs (AMD EPYC).", "r²SCAN single point (18 atoms, 60 k-points): 12 s on 4 vCPUs (AMD EPYC).", "r²SCAN single point (18 atoms, 252 k-points): 13 s on 16 vCPUs (AMD EPYC).", "r²SCAN single point with band energies, 2 runs (18 atoms, 60 k-points): 7 s (bands at 46 k-points) and 14 s (bands at 203 k-points) on 16 vCPUs (AMD EPYC).", "r²SCAN+SOC single point with band energies (18 atoms, 60 k-points, with a search for the band edges over many further k-points): 29 s on 16 vCPUs (AMD EPYC).", "Together these used 25 vCPU-minutes.", "Of these, the runs added for a study of the band edges with spin–orbit coupling (methods run: r²SCAN, r²SCAN+SOC) used 18 vCPU-minutes.", "A calculation may also rest on runs that weren't added for it."]}}